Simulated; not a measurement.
{"formula": "SrBi2IrO6", "space_group": "P2_1/c", "property": "phonon spectrum", "method": {"name": "harmonic phonons by finite displacements in r²SCAN", "program": "Our DFT code for the forces and phonopy 4.13 for the interpolation, with our own scripts for the force constants and sums", "known_error": "In our tests of r²SCAN, 11 of 136 crystals with a measured structure had an imaginary mode, and in 7 crystals whose lowest mode was at 20i to 73i cm⁻¹, VASP's lay within 9 cm⁻¹ of it."}, "notes": ["The force constants are from frozen waves at 8 distinct wavevectors, on a superlattice that is at least 11 Å across.", "The LO–TO splitting is from Born charges and ε∞ found by perturbation theory in our DFT code with PBEsol+U, on the crystal as relaxed in PBEsol+U, with a U of 2.5 eV on Ir, so the longitudinal modes and the highest frequency are less sure than the rest.", "The zone's boundary is listed only where a wave doubles the cell.", "The dispersion's lines are in the reciprocal axes of the conventional cell, and run from Γ up to the wave that doubles the primitive cell. A point with * is interpolated, which is least sure for the lowest branches, and can make a real mode imaginary. At ζ = 0 the longitudinal modes have their shift for that direction.", "A negative frequency is an imaginary one.", "Wavevectors q are in the reciprocal axes of the conventional cell.", "The vibrations are calculated without spin–orbit coupling, which can shift them with such heavy atoms.", "The remaining notes are on the crystal's structure and ground state.", "The magnetic orders were compared without spin–orbit coupling, which is strong on Ir, and can change which is lowest.", "r²SCAN can choose the wrong magnetic order, or give one to a crystal that really has none."], "caution": "Some of these results are doubtful; see the notes after them.", "structure": {"cell": {"a": 5.643, "b": 6.397, "c": 9.87, "beta": 123.76}, "sites": [["Sr", "2a", 0, 0, 0], ["Bi", "4e", 0.2244, 0.0568, 0.7179], ["Ir", "2d", 0.5, 0, 0.5], ["O", "4e", 0.1673, 0.0954, 0.2843], ["O", "4e", 0.1916, 0.6494, 0.0125], ["O", "4e", 0.4109, 0.2315, 0.6014]], "relaxed_in": "r²SCAN", "starting_structure": "a calculated one from the Alexandria database"}, "values": {"has_imaginary_modes": true, "most_imaginary_frequency_cm-1": -21, "most_imaginary_at": "q = (1/2, 0, 0)", "highest_frequency_cm-1": 614, "optical_frequencies_at_gamma_cm-1": [48, 52, 64, 64, 82, 84, 98, 105, 106, 108, 114, 116, 127, 127, 132, 148, 151, 163, 178, 184, 194, 200, 201, 226, 262, 266, 280, 292, 308, 308, 318, 334, 337, 353, 356, 363, 363, 376, 396, 403, 408, 419, 445, 461, 478, 479, 495, 499, 511, 523, 524, 537, 554, 574, 576, 603, 614], "frequencies_at_zone_boundary_cm-1": {"q = (1/2, 0, 0)": [-21, 40, 60, 67, 68, 70, 79, 79, 83, 84, 105, 106, 110, 111, 113, 114, 137, 140, 146, 153, 162, 175, 184, 188, 198, 200, 228, 264, 268, 276, 279, 303, 314, 316, 328, 329, 339, 343, 346, 371, 387, 390, 426, 442, 461, 463, 463, 467, 500, 504, 510, 512, 513, 513, 562, 574, 580, 581, 586, 601], "q = (0, 0, 1/2)": [33, 33, 44, 44, 61, 61, 69, 69, 81, 81, 100, 100, 112, 112, 122, 122, 126, 126, 160, 160, 167, 167, 194, 194, 212, 212, 230, 230, 280, 280, 298, 298, 318, 318, 336, 336, 350, 350, 366, 366, 398, 398, 410, 410, 437, 437, 485, 485, 489, 489, 505, 505, 532, 532, 557, 557, 586, 586, 601, 601], "q = (0, 1/2, 0)": [34, 34, 43, 43, 64, 64, 87, 87, 96, 96, 102, 102, 111, 111, 129, 129, 134, 134, 148, 148, 170, 170, 178, 178, 204, 204, 247, 247, 269, 269, 300, 300, 320, 320, 340, 340, 354, 354, 365, 365, 388, 388, 407, 407, 445, 445, 468, 468, 486, 486, 518, 518, 536, 536, 562, 562, 571, 571, 604, 604], "q = (0, 1/2, 1/2)": [40, 40, 54, 54, 59, 59, 78, 78, 89, 89, 98, 98, 116, 116, 121, 121, 134, 134, 151, 151, 170, 170, 172, 172, 207, 207, 262, 262, 273, 273, 291, 291, 326, 326, 337, 337, 339, 339, 372, 372, 384, 384, 409, 409, 450, 450, 464, 464, 483, 483, 522, 522, 527, 527, 565, 565, 587, 587, 596, 596], "q = (1/2, 1/2, 0)": [41, 41, 57, 57, 68, 68, 79, 79, 81, 81, 103, 103, 105, 105, 122, 122, 144, 144, 149, 149, 159, 159, 181, 181, 208, 208, 242, 242, 280, 280, 286, 286, 311, 311, 333, 333, 345, 345, 362, 362, 388, 388, 428, 428, 432, 432, 477, 477, 497, 497, 504, 504, 533, 533, 545, 545, 589, 589, 598, 598], "q = (1/2, 1/2, 1/2)": [50, 50, 68, 68, 71, 71, 80, 80, 86, 86, 99, 99, 107, 107, 115, 115, 131, 131, 146, 146, 178, 178, 190, 190, 208, 208, 238, 238, 278, 278, 294, 294, 297, 297, 329, 329, 352, 352, 366, 366, 394, 394, 429, 429, 442, 442, 453, 453, 495, 495, 503, 503, 537, 537, 538, 538, 587, 587, 603, 603], "q = (1/2, 0, 1/2)": [57, 57, 64, 64, 70, 70, 77, 77, 82, 82, 99, 99, 108, 108, 111, 111, 127, 127, 155, 155, 169, 169, 190, 190, 202, 202, 264, 264, 270, 270, 280, 280, 310, 310, 326, 326, 347, 347, 366, 366, 396, 396, 422, 422, 434, 434, 482, 482, 502, 502, 513, 513, 525, 525, 537, 537, 581, 581, 604, 604]}, "dispersion_cm-1": {"(ζ, 0, 0)": {"ζ = 0": [0, 0, 0, 48, 53, 64, 65, 82, 84, 98, 106, 107, 108, 114, 116, 127, 127, 132, 149, 151, 177, 184, 194, 199, 201, 203, 226, 262, 266, 280, 298, 308, 308, 318, 334, 337, 353, 356, 363, 366, 376, 396, 403, 419, 444, 445, 468, 478, 479, 498, 511, 523, 524, 528, 547, 554, 573, 576, 603, 614], "ζ = 1/4*": [32, 35, 39, 56, 65, 68, 77, 82, 88, 95, 98, 99, 104, 108, 117, 120, 122, 138, 150, 158, 174, 179, 181, 198, 204, 204, 219, 258, 272, 290, 293, 306, 306, 310, 311, 326, 356, 360, 370, 372, 380, 396, 400, 417, 452, 456, 471, 474, 495, 500, 506, 516, 523, 530, 546, 552, 581, 582, 597, 610], "ζ = 1/2": [-21, 40, 60, 67, 68, 70, 79, 79, 83, 84, 105, 106, 110, 111, 113, 114, 137, 140, 146, 153, 162, 175, 184, 188, 198, 200, 228, 264, 268, 276, 279, 303, 314, 316, 328, 329, 339, 343, 346, 371, 387, 390, 426, 442, 461, 463, 463, 467, 500, 504, 510, 512, 513, 513, 562, 574, 580, 581, 586, 601]}, "(0, ζ, 0)": {"ζ = 0": [0, 0, 0, 48, 52, 64, 65, 84, 88, 98, 105, 108, 112, 114, 127, 127, 132, 137, 148, 160, 163, 179, 184, 194, 199, 208, 226, 262, 266, 280, 292, 308, 309, 334, 337, 348, 353, 356, 363, 363, 384, 396, 404, 408, 419, 445, 461, 478, 495, 499, 511, 513, 524, 537, 539, 569, 573, 576, 603, 614], "ζ = 1/4*": [20, 25, 41, 49, 63, 66, 69, 82, 93, 94, 107, 108, 109, 115, 122, 125, 133, 138, 150, 155, 165, 175, 181, 195, 203, 205, 221, 260, 269, 280, 292, 306, 311, 329, 333, 346, 353, 356, 361, 375, 379, 392, 405, 408, 429, 451, 459, 473, 491, 502, 508, 516, 523, 542, 549, 568, 571, 575, 603, 610], "ζ = 1/2": [34, 34, 43, 43, 64, 64, 87, 87, 96, 96, 102, 102, 111, 111, 129, 129, 134, 134, 148, 148, 170, 170, 178, 178, 204, 204, 247, 247, 269, 269, 300, 300, 320, 320, 340, 340, 354, 354, 365, 365, 388, 388, 407, 407, 445, 445, 468, 468, 486, 486, 518, 518, 536, 536, 562, 562, 571, 571, 604, 604]}, "(0, 0, ζ)": {"ζ = 0": [0, 0, 0, 48, 55, 64, 65, 82, 84, 98, 106, 106, 108, 114, 116, 127, 128, 132, 151, 161, 174, 177, 184, 194, 201, 204, 226, 266, 268, 280, 303, 308, 308, 318, 334, 345, 353, 356, 363, 374, 376, 396, 403, 416, 419, 445, 478, 479, 479, 498, 511, 523, 524, 534, 554, 557, 573, 576, 603, 614], "ζ = 1/4*": [17, 23, 36, 47, 52, 63, 67, 72, 88, 93, 99, 103, 110, 113, 119, 123, 129, 131, 154, 162, 167, 174, 191, 196, 202, 206, 223, 256, 274, 278, 297, 306, 314, 320, 332, 342, 349, 355, 365, 368, 387, 400, 406, 412, 426, 445, 477, 481, 485, 496, 509, 512, 530, 534, 555, 557, 577, 582, 601, 610], "ζ = 1/2": [33, 33, 44, 44, 61, 61, 69, 69, 81, 81, 100, 100, 112, 112, 122, 122, 126, 126, 160, 160, 167, 167, 194, 194, 212, 212, 230, 230, 280, 280, 298, 298, 318, 318, 336, 336, 350, 350, 366, 366, 398, 398, 410, 410, 437, 437, 485, 485, 489, 489, 505, 505, 532, 532, 557, 557, 586, 586, 601, 601]}}, "density_of_states": {"bin_width_cm-1": 40, "percent_of_modes": [2, 11, 13, 8, 7, 4, 4, 8, 7, 7, 4, 6, 7, 6, 5, 2], "percent_imaginary": "<0.1"}, "mean_frequency_cm-1": null, "zero_point_energy_meV_per_atom": null, "vibrational_entropy_J_per_K_mol_atoms": null, "isochoric_heat_capacity_J_per_K_mol_atoms": null}, "ground_state": {"method": "r²SCAN", "program": "our DFT code", "energy_above_hull_meV_per_atom": 65, "magnetic_order": "antiferromagnetic"}, "notes_on_the_results": {"notes": ["There are imaginary modes at 1 of the 8 wavevectors that were calculated. The lowest calculated mode is 21i cm⁻¹ at q = (1/2, 0, 0). It has 39% of its kinetic energy on Bi, 36% on Sr and 24% on O. So the crystal would probably distort at 0 K, unless zero-point motion prevents it. Heat can make such a structure stable, which harmonic phonons can't show.", "The optical frequencies at Γ are without the shift of the longitudinal modes, which takes none above the highest.", "The sums over the modes don't count as values, since they need every mode to be real. With every imaginary mode taken as a real one of the same size, the sums over the zone give a mean frequency of 289 cm⁻¹, a zero-point energy of 53.7 meV per atom, and at 298 K an entropy of 25.4 and a heat capacity of 20.6 J/(K·mol of atoms).", "The forces are those of its calculated antiferromagnetic order at 0 K.", "The remaining notes are on the crystal's structure and ground state.", "The ground state's band edges weren't searched for again with spin–orbit coupling, so its gap with that may be too wide.", "Without a U, the gap in r²SCAN of a compound with moments on an open d shell can be several times too narrow."]}, "run_times": {"this_property": ["Our DFT code, r²SCAN single point, 146 runs (spin-polarised): from 43 s (40 atoms, 96 k-points) to 10 min (80 atoms, 48 k-points) on 16 vCPUs, summing to 11 h.", "Our DFT code, PBEsol+U single point, 7 runs (40 atoms, spin-polarised): from 7 s (18 k-points) to 81 s (96 k-points) on 16 vCPUs, summing to 3.5 min.", "Our DFT code, PBEsol+U search for the lowest filling of the orbitals (40 atoms, 9 k-points, spin-polarised, light settings): 85 s on 4 vCPUs (Intel Xeon).", "Our DFT code, PBEsol+U relaxation (40 atoms, 36 k-points, spin-polarised, 8 steps): 57 s on 16 vCPUs (Intel Xeon).", "Our DFT code, PBEsol+U single point with band energies, 2 runs (40 atoms, 72 k-points, spin-polarised): 28 s (bands at 21 k-points) and 2.0 min (bands at 101 k-points) on 16 vCPUs.", "Our DFT code, PBEsol+U DFPT permittivity and Born charges with their ground state (40 atoms, 72 k-points, further k-points of its own for the field's response, spin-polarised): 11 min on 16 vCPUs (Intel Xeon).", "phonopy, phonon spectrum and thermal properties from given force constants (20 atoms): 7 s on 4 vCPUs (AMD EPYC).", "phonopy, phonon density of states from given force constants (20 atoms): 3 s on 4 vCPUs (AMD EPYC).", "phonopy, phonon dispersion from given force constants (20 atoms): 2 s on 4 vCPUs (AMD EPYC).", "Together these used 178 vCPU-hours."]}}